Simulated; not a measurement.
{"formula": "FePO4", "space_group": "Pna2_1", "property": "Bader charges", "method": {"name": "r²SCAN+U (U = 2.5 eV on Fe), with Bader's analysis of the density", "program": "our DFT code", "known_error": "In our tests on over 100 crystals, our DFT code's and VASP's mean charges of an element differed by 0.01 e in the median, and by about 0.3 e at most, in perchlorates, where our DFT code's match a calculation with all the electrons."}, "notes": ["A Bader charge is not an oxidation state: in a salt it's usually smaller, and in an alloy it also counts how the atoms share the space.", "Our own script averages the atoms' charges, and gives any maximum of the density on a bond between two like atoms of a non-metal or metalloid to those atoms.", "The remaining notes are on the crystal's structure and ground state.", "In our tests on oxides, the gap in r²SCAN with a U missed measured ones by 0.5 eV on average, and was about as often too wide as too narrow.", "r²SCAN+U can choose the wrong magnetic order, or give one to a crystal that really has none."], "caution": "The crystal's structure or ground state is in some doubt; see the notes after the results.", "structure": {"cell": {"a": 10.32, "b": 5.142, "c": 7.138}, "sites": [["Fe", "4a", 0.1534, 0.188, 0], ["P", "4a", 0.0947, 0.686, 0.2493], ["O", "4a", 0.0477, 0.2571, 0.7935], ["O", "4a", 0.1118, 0.3956, 0.2054], ["O", "4a", 0.1365, 0.8421, 0.0764], ["O", "4a", 0.177, 0.7568, 0.4211]], "relaxed_in": "r²SCAN+U (U = 2.5 eV on Fe)", "starting_structure": "a calculated one from the Alexandria database"}, "values": {"mean_charges_e": {"Fe": 1.98, "P": 3.9, "O": -1.47}, "mean_basin_volumes_Å3": {"Fe": 9.9, "P": 2.8, "O": 18.9}}, "ground_state": {"method": "r²SCAN+U", "program": "our DFT code", "energy_above_hull_meV_per_atom": 27, "magnetic_order": "antiferromagnetic"}, "notes_on_the_results": {"notes": ["The basins leave out 7% of the cell, where the density is under 0.001 electrons per bohr³.", "The remaining notes are on the crystal's structure and ground state.", "The crystal lies 27 meV per atom above another structure of this formula, one from the Materials Project in space group P-1.", "Another structure of this formula, a measured one (COD 1518115) in space group P3_121, lies 10 meV per atom below the crystal."]}, "run_times": {"this_property": ["Our DFT code, r²SCAN+U single point with Bader charges (24 atoms, 108 k-points, spin-polarised): 83 s on 16 vCPUs (Intel Xeon)."]}}